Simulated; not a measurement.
{"formula": "HgTcF6", "space_group": "C2/m", "property": "one free layer's structure and bands, and the energy to peel it off the crystal", "method": {"name": "r²SCAN+rVV10, with HSE06 for the gap that is marked so", "program": "dft", "known_error": "Layers with moments or a Hubbard U are all but untested against measurement, and in our tests of r²SCAN+rVV10 on others its exfoliation energies lay within the wide scatter of measurements for three crystals and 35% under the one measurement for a fourth, the gaps of 11 monolayers were on average a fifth narrower than tunnelling spectra give on a substrate (which itself narrows them), and the ionisation energies of three dichalcogenides were within 0.15 eV of the usual values on a substrate, so that with the narrow gaps their affinities came out 0.4 to 0.6 eV too large, while wide-gap BN's ionisation energy was 1.5 eV too small. Those tests were all without HSE06."}, "notes": ["Energies are for each Å² that the layer has in the crystal.", "The gap is called direct or indirect in the zone of the layer's magnetic cell.", "Here k is in the reciprocal vectors of the layer's cell.", "The layer's other figures leave out spin–orbit coupling.", "The free layer keeps the order of spins that it has within the crystal, and no other was tried.", "The shortest contact between the crystal's layers is F–F.", "The layer was relaxed with about 14 Å of vacuum between its images, keeping its symmetry, and wasn't tested for distortions or unstable vibrations. Its cell is converged to about 0.3% by its stress, with any steps made between relaxations in fixed cells.", "The space group and the ground state are the bulk crystal's, as are the sizes of the errors in the later notes, though their warnings about the method hold for the layer too.", "The remaining notes are on the crystal's structure and ground state.", "Without a U, the gap in r²SCAN+rVV10 of a compound with moments on an open d shell can be several times too narrow.", "r²SCAN+rVV10 can choose the wrong magnetic order, or give one to a crystal that really has none."], "caution": "Some of these results are doubtful; see the notes after them.", "structure": {"free_layer": {"layer_group_in_its_standard_setting": "p112/m", "cell": {"a": 5.411, "b": 10.845, "gamma": 102.71}, "columns": ["element", "x", "y", "height_Å", "moment_within_its_sphere_μB"], "atoms": [["Hg", 0.0, 0.0, 0.0, 0.0], ["Hg", 0.0, 0.5, 0.0, 0.0], ["Tc", 0.5, 0.25, 0.0, -1.71], ["Tc", 0.5, 0.75, 0.0, 1.71], ["F", 0.2861, 0.1419, -1.284, -0.05], ["F", 0.2861, 0.6419, -1.284, 0.05], ["F", 0.7139, 0.3581, -1.284, -0.05], ["F", 0.7139, 0.8581, -1.284, 0.05], ["F", 0.2683, 0.363, 0.0, -0.07], ["F", 0.2683, 0.863, 0.0, 0.07], ["F", 0.7317, 0.137, 0.0, -0.07], ["F", 0.7317, 0.637, 0.0, 0.07], ["F", 0.2861, 0.1419, 1.284, -0.05], ["F", 0.2861, 0.6419, 1.284, 0.05], ["F", 0.7139, 0.3581, 1.284, -0.05], ["F", 0.7139, 0.8581, 1.284, 0.05]], "relaxed_in": "r²SCAN+rVV10"}, "bulk_crystal": {"cell": {"a": 5.541, "b": 7.826, "c": 5.091, "beta": 100.27}, "sites": [["Hg", "2a", 0, 0, 0], ["Tc", "2d", 0, 0.5, 0.5], ["F", "4i", 0.2153, 0, 0.6702], ["F", "8j", 0.1683, 0.3369, 0.7564]], "relaxed_in": "r²SCAN+rVV10", "starting_structure": "a calculated one from the Alexandria database"}}, "values": {"exfoliation_energy_meV_per_Å2": 22.0, "exfoliation_energy_meV_per_atom": 76, "layer_band_gap_eV": 1.99, "layer_gap_is_direct": null, "layer_least_direct_gap_eV": 1.99, "layer_least_direct_gap_at": "k = (0.5, 0)", "layer_band_gap_hse06_eV": 3.59, "layer_band_gap_with_spin_orbit_eV": 1.99, "layer_ionisation_energy_eV": 7.59, "layer_electron_affinity_eV": 5.6, "layer_magnetic_order": "antiferromagnetic", "layer_thickness_between_outermost_nuclei_Å": 2.57, "layer_strain_when_freed_percent": {"least": -3.3, "greatest": 6.7}, "layer_spacing_in_the_crystal_Å": 3.91, "shortest_contact_between_layers_Å": 2.69}, "ground_state": {"method": "r²SCAN+rVV10", "program": "dft", "energy_above_hull_meV_per_atom": 0, "magnetic_order": "antiferromagnetic"}, "notes_on_the_results": {"notes": ["The layer's gap comes out indirect, with its valence top at k = (0.5, −0.5) and its conduction bottom at k = (0.5, 0), but by under 0.1 eV, too little for the method to settle.", "In HSE06, by the DFT code, at the same positions and without spin–orbit coupling, the layer's gap is 3.59 eV. The crystal's gap in HSE06 is 3.35 eV.", "In the DFT code's r²SCAN+rVV10, the layer's gap is 1.99 eV with spin–orbit coupling and 1.99 eV without. The run with the coupling was started with the spins along the layer's normal.", "The cell given is the layer's magnetic one, with 2 times the area of its chemical cell."]}, "run_times": {"this_property": ["r²SCAN+rVV10 single point, 9 runs (16 atoms, spin-polarised): from 7 s to 11 s (both of those: 84 k-points) on 16 vCPUs, summing to 81 s.", "r²SCAN+rVV10 relaxation in a fixed cell, 9 runs (16 atoms, 12 k-points, spin-polarised, cell with vacuum): from 12 s (4 steps) to 59 s (5 steps) on 16 vCPUs, summing to 3.1 min.", "r²SCAN+rVV10 single point with band energies, 5 runs (16 atoms, spin-polarised, cell with vacuum): from 11 s (8 k-points, bands at 13 k-points) to 23 s (15 k-points, bands at 15 k-points) on 16 vCPUs, summing to 94 s.", "HSE06 single point with band energies (16 atoms, 6 k-points, bands at 3 k-points, spin-polarised, cell with vacuum): 36 s on 32 vCPUs (Intel Xeon).", "HSE06 single point with band energies (16 atoms, 45 k-points, bands at 5 k-points, spin-polarised): 29 s on 16 vCPUs (AMD EPYC).", "r²SCAN+rVV10+SOC single point with band energies (16 atoms, 8 k-points, bands at 13 k-points, cell with vacuum): 24 s on 16 vCPUs (AMD EPYC).", "Together these used 2.2 vCPU-hours."]}}